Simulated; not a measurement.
{"formula": "La5V3O7Se6", "space_group": "Pmmn", "property": "electronic permittivity and Born charges", "method": {"name": "HSE06 perturbation theory, with the ions held, on the structure from r²SCAN", "program": "dft", "known_error": "In our tests of HSE06 on 15 magnetic insulators, beside four in which it gave no value or didn't finish, the electronic permittivity was typically 6% from the measured one, and no crystal's mean error was much over 10%, except in two compounds of Eu, whose values were 20 and 51% too high."}, "notes": ["HSE06, or a U, can also open a gap in a crystal that is really a metal, and an insulator's response then doesn't apply to it.", "The remaining notes are on the crystal's structure and ground state.", "One compound that might be among its lowest competing phases, La₁₃V₇O₁₅Se₁₆ (space group Cmc2_1, with 102 atoms in its primitive cell), went uncalculated, so the energy above the hull may be too low.", "Without a U, r²SCAN can turn an insulating oxide or halide with moments into a metal.", "r²SCAN can give a metal moments that are too large, or that the real one lacks, and can choose the wrong order."], "caution": "Some of these results are doubtful; see the notes after them.", "values": {"electronic_permittivity": null, "refractive_index": null, "principal_refractive_indices": null, "birefringence": null, "reflectance_below_the_gap": null, "electronic_polarisability_Å3_per_formula_unit": null, "electronic_permittivity_tensor": null, "born_charges_e": null}, "structure": {"origin_choice": 2, "cell": {"a": 3.925, "b": 18.196, "c": 10.542}, "sites": [["La", "2a", 0.25, 0.25, 0.2282], ["La", "4e", 0.25, 0.0845, 0.5898], ["La", "4e", 0.25, 0.6362, 0.0164], ["V", "2b", 0.25, 0.75, 0.3129], ["V", "4e", 0.25, 0.055, 0.2492], ["O", "2b", 0.25, 0.75, 0.898], ["O", "4e", 0.25, 0.1278, 0.1174], ["O", "4e", 0.25, 0.5021, 0.3942], ["O", "4e", 0.25, 0.6514, 0.2942], ["Se", "2a", 0.25, 0.25, 0.5346], ["Se", "2a", 0.25, 0.25, 0.8624], ["Se", "4e", 0.25, 0.0158, 0.856], ["Se", "4e", 0.25, 0.6304, 0.6439]], "relaxed_in": "r²SCAN", "starting_structure": "a measured one from the Crystallography Open Database"}, "ground_state": {"method": "r²SCAN", "program": "dft", "energy_above_hull_meV_per_atom": 0, "magnetic_order": "ferromagnetic", "kind_of_order_is_decided_in_this_method": false}, "notes_on_the_results": {"notes": ["No permittivity is given. The response's own run in HSE06 ended with no gap, or almost none. It had only one start, so its state needn't be the lowest.", "The crystal has no gap in r²SCAN, and a separate run found one of 0.58 eV in HSE06. That gap is from a start with the d or f orbitals filled another way, which ends 4 meV per atom below the usual start, with no atom moved. A run from such a start needn't keep the magnetic order.", "The remaining notes are on the crystal's structure and ground state.", "The magnetic order is undecided, since the lowest states are too close to rank with confidence.", "The ground state's Fermi level lies about 0.2 eV above a gap of about 0.5 eV, with 2 electrons between them for every 42 atoms."]}, "run_times": {"this_property": ["HSE06 single point (42 atoms, 10 k-points, spin-polarised): 39 min on 16 vCPUs (Intel Xeon)."]}}